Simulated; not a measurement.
{"formula": "Cs2TlMg2F7", "space_group": "I4/mmm", "property": "Bader charges", "method": {"name": "r²SCAN, with Bader's analysis of the density", "program": "our DFT code", "known_error": "In our tests on over 100 crystals, our DFT code's and VASP's mean charges of an element differed by 0.01 e in the median, and by about 0.3 e at most, in perchlorates, where our DFT code's match a calculation with all the electrons."}, "notes": ["A Bader charge is not an oxidation state: in a salt it's usually smaller, and in an alloy it also counts how the atoms share the space.", "Our own script averages the atoms' charges, and gives any maximum of the density on a bond between two like atoms of a non-metal or metalloid to those atoms.", "The values leave out spin–orbit coupling.", "The remaining notes are on the crystal's structure and ground state.", "Without spin–orbit coupling, the gap in r²SCAN of a halide of Tl or Pb is typically about 10% too narrow.", "With spin–orbit coupling a gap in r²SCAN is usually too narrow, so it needn't be nearer the real one than the gap without."], "values": {"mean_charges_e": {"Cs": 0.9, "Tl": 0.87, "Mg": 1.8, "F": -0.89}, "mean_basin_volumes_Å3": {"Cs": 32.0, "Tl": 23.9, "Mg": 4.7, "F": 14.1}}, "structure": {"cell": {"a": 4.135, "c": 22.938}, "sites": [["Cs", "4e", 0, 0, 0.1859], ["Tl", "2a", 0, 0, 0], ["Mg", "4e", 0, 0, 0.4125], ["F", "2b", 0, 0, 0.5], ["F", "4e", 0, 0, 0.3261], ["F", "8g", 0, 0.5, 0.0886]], "relaxed_in": "r²SCAN", "starting_structure": "a calculated one from the Alexandria database"}, "ground_state": {"method": "r²SCAN", "program": "our DFT code", "energy_above_hull_meV_per_atom": 13, "magnetic_order": "none"}, "run_times": {"this_property": ["Our DFT code, r²SCAN single point with Bader charges (12 atoms, 243 k-points): 16 s on 4 vCPUs (Intel Xeon)."]}}